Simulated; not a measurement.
{"material": "amorphous Sc₀.₉Si₀.₁O₁.₅₅ on Si₃Ge", "family": "amorphous insulators on silicon, germanium and other cubic channels", "design": {"channel": "Si3Ge", "host": "Sc", "guest": "Si", "share": 0.1, "nitrogen": 0}, "what": "one periodic stack of amorphous Sc₀.₉Si₀.₁O₁.₅₅ and Si₃Ge(001), with two interfaces", "formula": "Sc44Ge24O92Si69", "method": "A stack is periodic, with two abrupt interfaces on Si₃Ge(001), and has no native oxide, interlayer, hydrogen or fixed charge. The insulator has just enough extra anions to take the electrons of the faces' cut bonds. The channel is an unstrained, ordered cell of eight atoms, and not a random alloy. The insulator was melted and quenched between the faces by the learned potential PET-MAD, with every mass set to 25 u, under restraints that keep the channel whole, its back bonds free of anions, the anions apart and the film unpolarised. Then r²SCAN relaxed it for up to about eight steps at one k-point, with the channel's inner planes held, and lined up the two sides by the potentials at their atoms. The insulator's edges are medians over 6 cells of the glass alone, which PET-MAD quenched and r²SCAN relaxed. They are from PBE0 with 1/ε∞ of exact exchange, in one snapshot of PET-MAD's zero-point and 300 K vibrations. The channel's edges are HSE06's at r²SCAN's lattice, with the valence edge raised as spin–orbit coupling raises r²SCAN's. The code is our DFT code, but for the channel's lattice and spin–orbit shift and the glass's ε∞, which are VASP's.", "check_against_measurements": {"summary": "This method failed its check, against internal photoemission from one group on 12 channels and photoemission from seven groups on silicon. Between channels, a change in the insulator's conduction edge over the channel's valence edge was 0.68 eV off (root mean square), where 0.5 was allowed and predicting no change gives 0.70. A change of insulator was 0.69 eV off for electrons, against 0.64, and 0.87 for holes, against 0.92. Without silica, both were about twice as far off as predicting no change. Against internal photoemission, the conduction edges of insulators other than silica lay 0.5 eV too low on silicon, on average, and 0.5 eV too high on germanium. Barriers for holes were 0.7 eV too high on average, and Al₂O₃'s and HfO₂'s on silicon 0.9 to 2.3 eV too high. Nine of the alloy channels weren't compared, SiGe among them. The channel's gap, which the barrier for electrons subtracts, is unchecked, as are the density, the permittivity and the bonds.", "properties": {}}, "caveats": ["The potential feels no long-range field, and it sets where the ions near the interface end up, and so the interface's dipole. Melting eight pairs again in r²SCAN moved their mean barriers by up to 0.7 eV, and the standard errors leave that out.", "A stack has a gap if r²SCAN gives it over 0.3 eV at its one k-point. The others are averaged in, and the mean is unsound if they are the majority.", "By our own rule, a cell is partly crystallised if its cations' strongest Bragg peak is over half a perfect crystal's. Glassy ones have 0.15 to 0.4 of it, and some lie between.", "The hybrid's gaps of these glasses can miss those of real films by about 2 eV either way. Silica's is 9.9 eV against a measured 8.9 (Afanas'ev and Stesmans, 2000)."], "against_photoemission": "This very pair wasn't compared. In the check's Sc₂O₃ on Si, the insulator's conduction edge over the channel's valence edge is 0.33 eV below one group's measured value, and the barrier for holes is 0.51 eV above what follows from that group's gap of the insulator. This design may miss by another amount.", "this_stack": {"electron_barrier_ev": 1.782, "hole_barrier_ev": 3.469, "r2scan_gap_at_one_k_point_ev": 0.938}, "mean_of_all_stacks": {"electron_barrier_ev": 2.053, "hole_barrier_ev": 3.197, "percent_with_a_gap": 100.0}, "partly_crystallised": false, "strongest_bragg_peak_of_the_cations": 0.208, "mean_atom_of_the_channel_faces": {"bonds_to_insulator_anions": 2.0, "bonds_to_insulator_cations": 0.0, "bonds_along_the_face": 0.0, "share_with_under_four_bonds": 0.0}, "largest_force_left_ev_angstrom": 0.408, "quench_ps": 14.4, "structure_from_learned_potential": {"lattice_angstrom": [[10.99, 0.0, 0.0], [0.0, 10.99, 0.0], [0.0, 0.0, 31.025]], "sites_fractional": [["Si", 0.0286, 0.037, 0.4509], ["Si", 0.2512, 0.222, 0.4465], ["Si", 0.9941, 0.478, 0.4491], ["Si", 0.2795, 0.7832, 0.4468], ["Si", 0.4851, 0.9871, 0.4426], ["Si", 0.7761, 0.2857, 0.4412], ["Si", 0.5236, 0.5255, 0.4446], ["Si", 0.7289, 0.7302, 0.4461], ["Ge", 0.1317, 0.3676, 0.4036], ["Si", 0.3792, 0.123, 0.3969], ["Ge", 0.1231, 0.8804, 0.4044], ["Si", 0.3795, 0.6347, 0.4018], ["Ge", 0.6263, 0.3826, 0.3977], ["Si", 0.8859, 0.1347, 0.4027], ["Ge", 0.6262, 0.8719, 0.4005], ["Si", 0.8839, 0.6262, 0.4043], ["Si", 0.0048, 0.2523, 0.355], ["Ge", 0.2486, 0.9992, 0.3543], ["Si", 0.0012, 0.7521, 0.3575], ["Ge", 0.2525, 0.5027, 0.3575], ["Si", 0.5018, 0.2518, 0.3543], ["Ge", 0.7556, 0.0046, 0.3573], ["Si", 0.5008, 0.751, 0.3543], ["Ge", 0.7579, 0.5083, 0.3545], ["Si", 0.1236, 0.1264, 0.31], ["Si", 0.3764, 0.3736, 0.31], ["Si", 0.1236, 0.6264, 0.31], ["Si", 0.3764, 0.8736, 0.31], ["Si", 0.6236, 0.1264, 0.31], ["Si", 0.8764, 0.3736, 0.31], ["Si", 0.6236, 0.6264, 0.31], ["Si", 0.8764, 0.8736, 0.31], ["Si", 0.9986, 0.0014, 0.2666], ["Si", 0.2514, 0.2486, 0.2666], ["Si", 0.9986, 0.5014, 0.2666], ["Si", 0.2514, 0.7486, 0.2666], ["Si", 0.4986, 0.0014, 0.2666], ["Si", 0.7514, 0.2486, 0.2666], ["Si", 0.4986, 0.5014, 0.2666], ["Si", 0.7514, 0.7486, 0.2666], ["Ge", 0.1236, 0.3736, 0.2224], ["Si", 0.3764, 0.1264, 0.2224], ["Ge", 0.1236, 0.8736, 0.2224], ["Si", 0.3764, 0.6264, 0.2224], ["Ge", 0.6236, 0.3736, 0.2224], ["Si", 0.8764, 0.1264, 0.2224], ["Ge", 0.6236, 0.8736, 0.2224], ["Si", 0.8764, 0.6264, 0.2224], ["Si", 0.9986, 0.2486, 0.1771], ["Ge", 0.2514, 0.0014, 0.1771], ["Si", 0.9986, 0.7486, 0.1771], ["Ge", 0.2514, 0.5014, 0.1771], ["Si", 0.4986, 0.2486, 0.1771], ["Ge", 0.7514, 0.0014, 0.1771], ["Si", 0.4986, 0.7486, 0.1771], ["Ge", 0.7514, 0.5014, 0.1771], ["Si", 0.1236, 0.1264, 0.1328], ["Si", 0.3764, 0.3736, 0.1328], ["Si", 0.1236, 0.6264, 0.1328], ["Si", 0.3764, 0.8736, 0.1328], ["Si", 0.6236, 0.1264, 0.1328], ["Si", 0.8764, 0.3736, 0.1328], ["Si", 0.6236, 0.6264, 0.1328], ["Si", 0.8764, 0.8736, 0.1328], ["Si", 0.0035, 0.9987, 0.0892], ["Si", 0.2561, 0.2435, 0.0894], ["Si", 0.9992, 0.5035, 0.087], ["Si", 0.2538, 0.745, 0.0873], ["Si", 0.4996, 0.0006, 0.088], ["Si", 0.7556, 0.247, 0.0892], ["Si", 0.4995, 0.5005, 0.0919], ["Si", 0.7547, 0.7455, 0.0869], ["Ge", 0.136, 0.3789, 0.0466], ["Si", 0.3638, 0.1081, 0.0431], ["Ge", 0.1148, 0.8582, 0.043], ["Si", 0.3867, 0.6207, 0.0448], ["Ge", 0.6148, 0.3668, 0.0494], ["Si", 0.8948, 0.1361, 0.0452], ["Ge", 0.6275, 0.8741, 0.0426], ["Si", 0.8724, 0.617, 0.0385], ["Si", 0.0388, 0.2457, 0.9995], ["Ge", 0.2017, 0.9981, 0.9892], ["Si", 0.9746, 0.7604, 0.9942], ["Ge", 0.2905, 0.4707, 0.9971], ["Si", 0.4821, 0.2503, 0.0059], ["Ge", 0.7808, 0.997, 0.0018], ["Si", 0.5249, 0.7224, 0.0009], ["Ge", 0.7168, 0.4964, 0.9964], ["O", 0.1933, 0.7168, 0.8815], ["Sc", 0.9203, 0.8349, 0.5221], ["O", 0.9856, 0.31, 0.7733], ["O", 0.6285, 0.6252, 0.4597], ["Sc", 0.5888, 0.1675, 0.7117], ["O", 0.779, 0.3623, 0.6087], ["Sc", 0.6692, 0.4263, 0.7281], ["Sc", 0.5414, 0.6306, 0.8159], ["Sc", 0.7094, 0.5388, 0.6177], ["O", 0.1568, 0.176, 0.6891], ["O", 0.806, 0.8239, 0.7748], ["O", 0.4007, 0.8983, 0.7738], ["O", 0.3383, 0.2537, 0.4864], ["O", 0.0763, 0.5139, 0.59], ["Sc", 0.3314, 0.5987, 0.886], ["Si", 0.9521, 0.5846, 0.5759], ["Sc", 0.7563, 0.6966, 0.724], ["O", 0.3055, 0.9776, 0.9414], ["O", 0.7718, 0.8735, 0.8891], ["Sc", 0.3556, 0.0842, 0.7922], ["O", 0.4103, 0.2513, 0.8239], ["O", 0.5357, 0.9202, 0.5821], ["O", 0.0055, 0.0607, 0.8681], ["O", 0.666, 0.0089, 0.7285], ["Sc", 0.9439, 0.8127, 0.6299], ["O", 0.0048, 0.3167, 0.9558], ["Sc", 0.1145, 0.3925, 0.9101], ["Sc", 0.3015, 0.8182, 0.8268], ["Sc", 0.0916, 0.7967, 0.7245], ["O", 0.2506, 0.5093, 0.9427], ["O", 0.3586, 0.6448, 0.8174], ["Sc", 0.6697, 0.4644, 0.8856], ["Sc", 0.1801, 0.6084, 0.5324], ["O", 0.0453, 0.9622, 0.7432], ["Sc", 0.9169, 0.9543, 0.915], ["Sc", 0.802, 0.3466, 0.5363], ["O", 0.2386, 0.9847, 0.8421], ["O", 0.584, 0.1896, 0.9756], ["O", 0.678, 0.5661, 0.6817], ["O", 0.5064, 0.5389, 0.8748], ["O", 0.5364, 0.9797, 0.925], ["O", 0.4823, 0.3737, 0.7042], ["O", 0.5446, 0.0481, 0.8184], ["Sc", 0.3834, 0.3226, 0.8832], ["O", 0.4515, 0.7068, 0.6549], ["Sc", 0.8942, 0.1932, 0.8385], ["O", 0.2585, 0.4052, 0.7656], ["O", 0.1595, 0.7799, 0.7841], ["O", 0.0725, 0.5188, 0.4903], ["Sc", 0.3351, 0.2521, 0.6774], ["Si", 0.2085, 0.8565, 0.6444], ["Sc", 0.1503, 0.3344, 0.8103], ["Sc", 0.415, 0.0521, 0.6042], ["O", 0.3547, 0.6101, 0.7254], ["O", 0.6169, 0.8026, 0.8305], ["Sc", 0.6984, 0.2175, 0.9298], ["O", 0.0326, 0.7182, 0.9484], ["O", 0.4777, 0.4596, 0.4885], ["Sc", 0.6125, 0.2207, 0.8292], ["O", 0.0821, 0.9795, 0.9445], ["Si", 0.0542, 0.695, 0.8959], ["O", 0.2597, 0.1448, 0.6205], ["Sc", 0.4153, 0.7691, 0.7151], ["O", 0.1432, 0.1267, 0.4616], ["O", 0.7663, 0.5931, 0.8508], ["O", 0.8433, 0.5233, 0.5499], ["O", 0.8825, 0.6413, 0.6192], ["O", 0.0955, 0.6045, 0.7174], ["O", 0.2742, 0.4266, 0.6587], ["Sc", 0.4564, 0.7541, 0.594], ["O", 0.7459, 0.136, 0.5725], ["O", 0.5597, 0.4883, 0.7797], ["O", 0.0163, 0.7021, 0.5509], ["O", 0.1539, 0.1547, 0.9916], ["O", 0.0614, 0.5174, 0.7994], ["Sc", 0.8508, 0.9758, 0.7338], ["O", 0.6068, 0.3586, 0.5477], ["O", 0.8886, 0.815, 0.6921], ["O", 0.9756, 0.9957, 0.4987], ["O", 0.6222, 0.2653, 0.7664], ["Sc", 0.9168, 0.4782, 0.838], ["O", 0.5997, 0.6419, 0.5782], ["O", 0.3485, 0.6161, 0.5641], ["Sc", 0.1191, 0.5186, 0.6547], ["O", 0.7041, 0.2458, 0.4847], ["O", 0.8003, 0.0712, 0.9504], ["O", 0.018, 0.3264, 0.8591], ["Sc", 0.9806, 0.4709, 0.7406], ["O", 0.8718, 0.3913, 0.4617], ["Sc", 0.0373, 0.1598, 0.7401], ["Sc", 0.1772, 0.0664, 0.8973], ["Sc", 0.6111, 0.2727, 0.6066], ["Sc", 0.6279, 0.0243, 0.5432], ["O", 0.3833, 0.8866, 0.4592], ["Sc", 0.5156, 0.2567, 0.5022], ["Sc", 0.6247, 0.9598, 0.8717], ["O", 0.7761, 0.3488, 0.8457], ["O", 0.4077, 0.8148, 0.8834], ["Sc", 0.4336, 0.356, 0.7669], ["O", 0.9782, 0.7955, 0.868], ["O", 0.3999, 0.3529, 0.9796], ["O", 0.8878, 0.9103, 0.5783], ["O", 0.1032, 0.9663, 0.6415], ["O", 0.011, 0.5534, 0.8897], ["O", 0.5849, 0.7433, 0.743], ["O", 0.5023, 0.1543, 0.5611], ["Sc", 0.8773, 0.2707, 0.6569], ["O", 0.9456, 0.2512, 0.5332], ["O", 0.6171, 0.6223, 0.9792], ["Sc", 0.9254, 0.1045, 0.5615], ["O", 0.9071, 0.0755, 0.79], ["O", 0.7735, 0.7993, 0.4897], ["O", 0.5445, 0.0561, 0.4843], ["O", 0.9007, 0.1262, 0.6987], ["O", 0.0077, 0.1692, 0.618], ["O", 0.7317, 0.4149, 0.9455], ["O", 0.1667, 0.1472, 0.7906], ["Sc", 0.4986, 0.5103, 0.5542], ["Sc", 0.5934, 0.9038, 0.7759], ["O", 0.53, 0.4411, 0.6188], ["O", 0.816, 0.5366, 0.752], ["Si", 0.1273, 0.117, 0.6418], ["O", 0.2561, 0.4423, 0.8616], ["O", 0.8785, 0.8692, 0.9811], ["O", 0.253, 0.8539, 0.6944], ["O", 0.7084, 0.2853, 0.6842], ["O", 0.9886, 0.404, 0.6788], ["O", 0.4916, 0.1608, 0.6506], ["O", 0.2256, 0.7336, 0.4914], ["Si", 0.4221, 0.8901, 0.928], ["Sc", 0.2242, 0.5871, 0.7716], ["Sc", 0.433, 0.5209, 0.6693], ["O", 0.4363, 0.7852, 0.9652], ["Sc", 0.0681, 0.9771, 0.8088], ["O", 0.5691, 0.2983, 0.8895], ["O", 0.3991, 0.1725, 0.7365], ["O", 0.7344, 0.1229, 0.8686], ["Sc", 0.8038, 0.7679, 0.8387], ["O", 0.3124, 0.884, 0.6099], ["O", 0.1174, 0.7391, 0.6407], ["O", 0.235, 0.2358, 0.9025]]}, "structure_after_r2scan": {"lattice_angstrom": [[10.99, 0.0, 0.0], [0.0, 10.99, 0.0], [0.0, 0.0, 31.025]], "sites_fractional": [["Si", 0.0211, 0.0405, 0.4485], ["Si", 0.2441, 0.2237, 0.444], ["Si", 0.9837, 0.4794, 0.446], ["Si", 0.2699, 0.7839, 0.4455], ["Si", 0.4776, 0.9846, 0.4421], ["Si", 0.7663, 0.2879, 0.4393], ["Si", 0.5176, 0.5268, 0.4423], ["Si", 0.7232, 0.7294, 0.4428], ["Ge", 0.1262, 0.3701, 0.4028], ["Si", 0.3758, 0.1235, 0.3967], ["Ge", 0.1169, 0.8822, 0.4034], ["Si", 0.3733, 0.6361, 0.4015], ["Ge", 0.6187, 0.3833, 0.3961], ["Si", 0.8784, 0.1367, 0.4021], ["Ge", 0.6203, 0.8734, 0.3994], ["Si", 0.8798, 0.6286, 0.4027], ["Si", 0.0025, 0.2512, 0.3545], ["Ge", 0.2474, 0.9987, 0.3537], ["Si", 0.9995, 0.7514, 0.3562], ["Ge", 0.2509, 0.5023, 0.3566], ["Si", 0.4989, 0.2493, 0.3534], ["Ge", 0.7535, 0.0039, 0.3564], ["Si", 0.4975, 0.7496, 0.3537], ["Ge", 0.7559, 0.5073, 0.3537], ["Si", 0.1236, 0.1264, 0.31], ["Si", 0.3764, 0.3736, 0.31], ["Si", 0.1236, 0.6264, 0.31], ["Si", 0.3764, 0.8736, 0.31], ["Si", 0.6236, 0.1264, 0.31], ["Si", 0.8764, 0.3736, 0.31], ["Si", 0.6236, 0.6264, 0.31], ["Si", 0.8764, 0.8736, 0.31], ["Si", 0.9986, 0.0014, 0.2666], ["Si", 0.2514, 0.2486, 0.2666], ["Si", 0.9986, 0.5014, 0.2666], ["Si", 0.2514, 0.7486, 0.2666], ["Si", 0.4986, 0.0014, 0.2666], ["Si", 0.7514, 0.2486, 0.2666], ["Si", 0.4986, 0.5014, 0.2666], ["Si", 0.7514, 0.7486, 0.2666], ["Ge", 0.1236, 0.3736, 0.2224], ["Si", 0.3764, 0.1264, 0.2224], ["Ge", 0.1236, 0.8736, 0.2224], ["Si", 0.3764, 0.6264, 0.2224], ["Ge", 0.6236, 0.3736, 0.2224], ["Si", 0.8764, 0.1264, 0.2224], ["Ge", 0.6236, 0.8736, 0.2224], ["Si", 0.8764, 0.6264, 0.2224], ["Si", 0.9986, 0.2486, 0.1771], ["Ge", 0.2514, 0.0014, 0.1771], ["Si", 0.9986, 0.7486, 0.1771], ["Ge", 0.2514, 0.5014, 0.1771], ["Si", 0.4986, 0.2486, 0.1771], ["Ge", 0.7514, 0.0014, 0.1771], ["Si", 0.4986, 0.7486, 0.1771], ["Ge", 0.7514, 0.5014, 0.1771], ["Si", 0.1236, 0.1264, 0.1328], ["Si", 0.3764, 0.3736, 0.1328], ["Si", 0.1236, 0.6264, 0.1328], ["Si", 0.3764, 0.8736, 0.1328], ["Si", 0.6236, 0.1264, 0.1328], ["Si", 0.8764, 0.3736, 0.1328], ["Si", 0.6236, 0.6264, 0.1328], ["Si", 0.8764, 0.8736, 0.1328], ["Si", 0.0041, 0.9962, 0.0889], ["Si", 0.249, 0.2491, 0.091], ["Si", 0.9991, 0.4997, 0.0866], ["Si", 0.2508, 0.7449, 0.087], ["Si", 0.5015, 0.9963, 0.0891], ["Si", 0.7547, 0.2465, 0.0891], ["Si", 0.4977, 0.5019, 0.0915], ["Si", 0.7528, 0.7448, 0.087], ["Ge", 0.1263, 0.3682, 0.0435], ["Si", 0.3702, 0.1206, 0.0491], ["Ge", 0.1153, 0.8586, 0.0405], ["Si", 0.3786, 0.6171, 0.0437], ["Ge", 0.6162, 0.3701, 0.0496], ["Si", 0.8873, 0.1263, 0.0449], ["Ge", 0.6221, 0.8693, 0.0419], ["Si", 0.8712, 0.6153, 0.039], ["Si", 0.0278, 0.2256, 0.9982], ["Ge", 0.2329, 0.0112, 0.0027], ["Si", 0.9701, 0.757, 0.9936], ["Ge", 0.2798, 0.4644, 0.9965], ["Si", 0.4789, 0.2566, 0.0085], ["Ge", 0.7765, 0.9842, 0.0019], ["Si", 0.5185, 0.7183, 0.0005], ["Ge", 0.7129, 0.4958, 0.9958], ["O", 0.17, 0.7076, 0.8812], ["Sc", 0.9087, 0.8394, 0.5186], ["O", 0.9683, 0.3105, 0.7674], ["O", 0.6252, 0.6234, 0.4567], ["Sc", 0.5616, 0.1676, 0.7103], ["O", 0.7536, 0.3661, 0.6074], ["Sc", 0.6406, 0.4269, 0.7256], ["Sc", 0.5176, 0.6101, 0.8208], ["Sc", 0.6806, 0.5404, 0.6151], ["O", 0.1312, 0.1771, 0.6865], ["O", 0.7697, 0.822, 0.7721], ["O", 0.3739, 0.8915, 0.772], ["O", 0.329, 0.257, 0.4845], ["O", 0.0481, 0.5171, 0.59], ["Sc", 0.2972, 0.5766, 0.8846], ["Si", 0.926, 0.5884, 0.5746], ["Sc", 0.7268, 0.6991, 0.7182], ["O", 0.2926, 0.9749, 0.948], ["O", 0.7359, 0.8628, 0.8825], ["Sc", 0.3331, 0.0772, 0.7907], ["O", 0.3886, 0.243, 0.8222], ["O", 0.5118, 0.9196, 0.5828], ["O", 0.9791, 0.0504, 0.866], ["O", 0.6403, 0.0129, 0.7276], ["Sc", 0.9139, 0.8194, 0.6273], ["O", 0.9867, 0.2963, 0.9552], ["Sc", 0.0918, 0.3721, 0.9097], ["Sc", 0.2806, 0.8138, 0.8273], ["Sc", 0.071, 0.7956, 0.7234], ["O", 0.2333, 0.4885, 0.9412], ["O", 0.334, 0.6371, 0.8195], ["Sc", 0.6439, 0.4448, 0.8881], ["Sc", 0.1567, 0.6116, 0.5304], ["O", 0.0161, 0.9574, 0.742], ["Sc", 0.8893, 0.9337, 0.9109], ["Sc", 0.7787, 0.3473, 0.5365], ["O", 0.2134, 0.9797, 0.8417], ["O", 0.569, 0.1772, 0.9795], ["O", 0.6409, 0.5643, 0.6783], ["O", 0.4743, 0.516, 0.8766], ["O", 0.524, 0.9916, 0.9251], ["O", 0.4534, 0.3705, 0.7025], ["O", 0.517, 0.0385, 0.8151], ["Sc", 0.3576, 0.3075, 0.8825], ["O", 0.4127, 0.7038, 0.6516], ["Sc", 0.8638, 0.1789, 0.8403], ["O", 0.2344, 0.4044, 0.7657], ["O", 0.1415, 0.7757, 0.7824], ["O", 0.0577, 0.5185, 0.4886], ["Sc", 0.3096, 0.2526, 0.6758], ["Si", 0.1786, 0.8608, 0.6417], ["Sc", 0.1208, 0.3278, 0.8076], ["Sc", 0.3892, 0.0526, 0.6019], ["O", 0.3253, 0.6117, 0.7245], ["O", 0.5827, 0.783, 0.8249], ["Sc", 0.6639, 0.1825, 0.9284], ["O", 0.0202, 0.6914, 0.9504], ["O", 0.4688, 0.4628, 0.4862], ["Sc", 0.5866, 0.2096, 0.8276], ["O", 0.052, 0.9309, 0.9337], ["Si", 0.032, 0.6802, 0.8975], ["O", 0.2342, 0.147, 0.6173], ["Sc", 0.3835, 0.7712, 0.7123], ["O", 0.1369, 0.1278, 0.4593], ["O", 0.7287, 0.578, 0.8497], ["O", 0.8201, 0.5252, 0.5478], ["O", 0.8522, 0.6474, 0.6167], ["O", 0.069, 0.605, 0.7166], ["O", 0.2476, 0.4268, 0.6577], ["Sc", 0.4263, 0.753, 0.5913], ["O", 0.7271, 0.1405, 0.5718], ["O", 0.5289, 0.4903, 0.7757], ["O", 0.9937, 0.704, 0.5495], ["O", 0.1298, 0.1249, 0.9825], ["O", 0.0294, 0.5153, 0.7992], ["Sc", 0.8226, 0.9755, 0.732], ["O", 0.5846, 0.3572, 0.547], ["O", 0.8537, 0.8201, 0.6886], ["O", 0.9664, 0.0007, 0.4964], ["O", 0.595, 0.2657, 0.7652], ["Sc", 0.8923, 0.469, 0.8404], ["O", 0.5704, 0.6407, 0.5757], ["O", 0.3226, 0.614, 0.5619], ["Sc", 0.0925, 0.5192, 0.6539], ["O", 0.6908, 0.2521, 0.4828], ["O", 0.7831, 0.0544, 0.9494], ["O", 0.9911, 0.3144, 0.8569], ["Sc", 0.9513, 0.4743, 0.7391], ["O", 0.8626, 0.393, 0.4576], ["Sc", 0.0105, 0.1573, 0.7369], ["Sc", 0.1488, 0.0437, 0.9029], ["Sc", 0.5862, 0.2727, 0.6063], ["Sc", 0.6101, 0.0221, 0.5449], ["O", 0.375, 0.8856, 0.4589], ["Sc", 0.5044, 0.2542, 0.5004], ["Sc", 0.5827, 0.9389, 0.8676], ["O", 0.7492, 0.3364, 0.846], ["O", 0.3943, 0.8369, 0.8833], ["Sc", 0.4081, 0.3511, 0.7659], ["O", 0.9406, 0.7664, 0.8699], ["O", 0.3915, 0.3487, 0.9803], ["O", 0.8627, 0.9141, 0.5741], ["O", 0.0746, 0.9713, 0.6376], ["O", 0.9935, 0.5364, 0.8905], ["O", 0.5593, 0.759, 0.7294], ["O", 0.4839, 0.1522, 0.5603], ["Sc", 0.8517, 0.2728, 0.6547], ["O", 0.9231, 0.254, 0.5305], ["O", 0.6109, 0.6198, 0.9781], ["Sc", 0.9069, 0.1073, 0.5586], ["O", 0.8828, 0.0801, 0.7874], ["O", 0.7651, 0.8007, 0.4863], ["O", 0.5382, 0.0519, 0.4843], ["O", 0.8745, 0.125, 0.6957], ["O", 0.9834, 0.1766, 0.6154], ["O", 0.7134, 0.4079, 0.9458], ["O", 0.143, 0.1422, 0.7875], ["Sc", 0.4709, 0.5073, 0.5521], ["Sc", 0.5697, 0.8948, 0.7717], ["O", 0.5007, 0.4389, 0.6165], ["O", 0.7845, 0.539, 0.747], ["Si", 0.1019, 0.1213, 0.6388], ["O", 0.2263, 0.4255, 0.8593], ["O", 0.8613, 0.8516, 0.9792], ["O", 0.2253, 0.8622, 0.6914], ["O", 0.6794, 0.285, 0.6814], ["O", 0.9595, 0.4076, 0.6769], ["O", 0.4645, 0.1594, 0.649], ["O", 0.2072, 0.7371, 0.4895], ["Si", 0.4117, 0.8979, 0.9308], ["Sc", 0.1988, 0.5852, 0.7715], ["Sc", 0.4072, 0.5214, 0.6678], ["O", 0.4363, 0.7845, 0.9635], ["Sc", 0.0498, 0.9854, 0.8073], ["O", 0.5431, 0.2801, 0.8893], ["O", 0.373, 0.1695, 0.7351], ["O", 0.7041, 0.1054, 0.8656], ["Sc", 0.7723, 0.7527, 0.8355], ["O", 0.2818, 0.8845, 0.6063], ["O", 0.0864, 0.7441, 0.64], ["O", 0.2116, 0.2213, 0.902]]}, "definitions": "The barrier for holes is the channel's valence edge less the insulator's, and that for electrons is the insulator's conduction edge less the channel's. By our own rule, the glass's valence edge passes over one filled level for every 20 anions, which in oxides usually puts it 0.2 to 0.7 eV under the highest, and with nitrogen can put it further. Its conduction edge passes over up to as many empty levels that are spread over fewer than ten atoms.", "run_times": ["r²SCAN and HSE06 on the channel's crystal in our DFT code (8 atoms): 120 s on 16 vCPUs (Intel Xeon).", "melt, quench and vibrations of the glass with PET-MAD, 6 runs (107 atoms): 1,843 to 2,151 s each on 4 vCPUs (AMD EPYC).", "r²SCAN relaxation of the glass in our DFT code, 6 runs (107 atoms): 164 to 900 s each on 16 vCPUs (AMD EPYC, Intel Xeon).", "levels of the glass in our DFT code, once with HSE06 and twice with dielectric-dependent PBE0, 6 runs (107 atoms): 231 to 603 s each on 16 vCPUs (AMD EPYC, Intel Xeon).", "melt and quench of the insulator on the channel with PET-MAD, 10 runs (229 atoms): 1,013 to 1,483 s each on 16 vCPUs (AMD EPYC, Intel Xeon).", "r²SCAN relaxation of the stack in our DFT code, 10 runs (229 atoms): 141 to 618 s each on 16 vCPUs (AMD EPYC, Intel Xeon)."]}